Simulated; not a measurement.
{"formula": "NiF3", "space_group": "R-3", "property": "surface energy and band edges", "of": {"face": "(0 0 0 1)", "termination": "half a plane of Ni, with 3 F at 1.13 Å beneath it as cut"}, "method": {"name": "r²SCAN+U (U = 2.4 eV on Ni) on a slab, with HSE06 for the band edges that are marked so", "program": "dft", "known_error": "Magnets with a gap are untested, and on ten faces of other crystals ionisation energies were on average 0.8 eV too low in r²SCAN and 0.4 eV off in HSE06, and up to 1.7 and 1.1 too low. No slab in those tests had a U."}, "notes": ["The slab was started in the crystal's magnetic order, and no other was tried at the face.", "The band edges are the crystal's own, and leave out the face's states in the gap.", "The moments are sizes, for each element's outermost atoms, however deep those lie. Each is within a sphere whose radius is about 0.4 of its atom's shortest bond, so a change in that bond at the face changes the value by that alone.", "The cut leaves half of one plane on each side, and a face that ends in a whole plane can have very different values.", "The cut breaks 15.2 Ni–F (1.97 Å) bonds per nm², for the two new faces together.", "With a U, the d or f electrons at a face may have several states, and no other was sought.", "The slab is bare and stoichiometric. A learned potential (PET-OMat) chose its cut and starting positions, from which r²SCAN+U relaxed it, with its middle held. A reconstruction may have been missed.", "The remaining notes are on the crystal's structure and ground state.", "In our tests on five chlorides and bromides, the gap in r²SCAN with a U was up to 1.5 eV too narrow. We have tested no fluoride, whose gap may be several eV too narrow.", "r²SCAN+U can choose the wrong magnetic order, or give one to a crystal that really has none."], "caution": "Some of these results are doubtful; see the notes after them.", "structure": {"cell": {"a": 4.781, "c": 12.999}, "sites": [["Ni", "3a", 0, 0, 0], ["Ni", "3b", 0, 0, 0.5], ["F", "18f", 0.0211, 0.3692, 0.2462]], "relaxed_in": "r²SCAN+U (U = 2.4 eV on Ni)", "starting_structure": "a calculated one from the Materials Project", "slab": {"atoms": 80, "thickness_A": 21.7, "surface_cell": {"a": 4.78, "b": 8.28, "gamma": 90.0}}}, "values": {"surface_energy_J_per_m2": 0.71, "ionisation_energy_eV": 10.7, "electron_affinity_eV": 9.3, "ionisation_energy_hse06_eV": 11.36, "electron_affinity_hse06_eV": 8.91, "gap_at_face_eV": 0.76, "filled_surface_states_above_valence_top_eV": 0.64, "tensile_surface_stress_averaged_over_directions_N_per_m": -1.5, "outer_atoms_move_out_from_slab_middle_A": {"Ni": -1.98}, "moment_within_spheres_of_topmost_atoms_μB": {"Ni": 1.72}, "their_moment_within_spheres_in_the_crystal_μB": {"Ni": 1.68}}, "ground_state": {"method": "r²SCAN+U", "program": "dft", "energy_above_hull_meV_per_atom": 0, "magnetic_order": "ferromagnetic"}, "notes_on_the_results": {"notes": ["The electron affinity lies outside the usual range, so it may be wrong.", "Relaxing forms new Ni–F bonds of 2.00 Å in place of severed ones.", "It moves Ni atoms by up to 2.0 Å, so the values are of a face that has rearranged, and may no longer end as it was cut.", "Another cut of this face, which the learned potential puts about as low or lower, wasn't calculated to the end or failed a check."]}, "run_times": {"this_property": ["The learned potential PET-OMat, first guess at the structure, which DFT may not use (8 atoms): 10 s on 4 vCPUs (AMD EPYC).", "The learned potential PET-OMat, screening and relaxations of candidate slabs, 3 runs (at most 96 atoms): from 87 s (1 face) to 6.8 min (14 faces) on 16 vCPUs (AMD EPYC), summing to 10 min.", "r²SCAN+U relaxation in a fixed cell, 11 runs (spin-polarised, cell with vacuum): from 22 s (24 atoms, 16 k-points, 7 steps) to 6.3 min (80 atoms, 40 k-points, 6 steps) on 16 vCPUs, summing to 28 min.", "r²SCAN+U single point, 24 runs (spin-polarised): from 15 s (24 atoms, 20 k-points, cell with vacuum) to 19 min (40 atoms, 132 k-points, cell with vacuum) on 16 vCPUs (AMD EPYC), summing to 52 min.", "r²SCAN+U single point, 5 runs (spin-polarised): from 17 s (8 atoms, 140 k-points) to 36 s (8 atoms, 324 k-points) on 4 vCPUs (AMD EPYC), summing to 2.1 min.", "r²SCAN+U single point with band energies, 4 runs (spin-polarised, cell with vacuum): from 71 s (40 atoms, 20 k-points, bands at 38 k-points) to 4.2 min (80 atoms, 24 k-points, bands at 29 k-points) on 16 vCPUs (AMD EPYC), summing to 12 min.", "r²SCAN+U single point with band energies (8 atoms, 98 k-points, bands at 1 k-point, spin-polarised): 9 s on 4 vCPUs (AMD EPYC).", "HSE06 single point with band energies (8 atoms, 98 k-points, bands at 4 k-points, spin-polarised): 23 s on 16 vCPUs (AMD EPYC).", "HSE06 single point, 5 runs (spin-polarised, cell with vacuum): from 9.1 min (24 atoms, 9 k-points) to 4.2 h (48 atoms, 15 k-points) on 16 vCPUs (AMD EPYC), summing to 6.9 h.", "Together these used 138 vCPU-hours.", "These runs were for 7 cuts of its faces together."]}}